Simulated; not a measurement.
{"formula": "CaCO3", "space_group": "P-1", "property": "refractive index and optical absorption", "method": {"name": "r²SCAN by independent particles, moved to HSE06's gap, without excitons, local fields, phonons or spin–orbit coupling", "program": "dft", "known_error": "In our tests on 54 crystals with direct gaps over 1.2 eV, it missed the refractive index measured below the gap by 3% on average, while Abbe numbers were about a quarter too high, and absorption near the edge was often only half the measured."}, "notes": ["Local fields, which are strong in a molecule or a molecular ion, would lower the index most along its bonds, and can halve the birefringence, though they hardly changed a carbonate's.", "The onsets share the error of HSE06's gap. In our tests on 19 crystals other than halides to which it gave over 6 eV, HSE06 missed the measured gap, mostly an edge of absorption, by 0.65 eV on average, and was usually too narrow.", "Coordinates of k are in the reciprocal axes of the conventional cell.", "The remaining notes are on the crystal's structure and ground state.", "The gap in r²SCAN is typically 20 to 30% too narrow, by our tests."], "values": {"refractive_index_at_long_wavelengths": 1.63, "electronic_permittivity": 2.66, "refractive_index_at_589_nm": 1.65, "refractive_index_at_589_nm_by_polarisation": {"at 31° from c": 1.52, "at 45° from b": 1.7, "at 46° from b": 1.71}, "birefringence_at_long_wavelengths": 0.184, "birefringence_at_589_nm": 0.192, "abbe_number": 65, "onset_of_direct_absorption_at_1_per_μm_eV": 7.23, "onset_above_band_gap_eV": 0.41, "onset_of_direct_absorption_at_10_per_μm_eV": 8.26, "direct_absorption_at_589_nm_per_μm": 0, "efficiency_of_an_ideal_solar_cell_0.5_μm_thick_by_direct_absorption_percent": 0.0}, "measured": ["Measured on CaCO3 (calcite, R-3c): electronic permittivity 2.683 (in the basal plane, extrapolated from visible refractive index, refractive index dispersion).", "Measured on CaCO3 (R-3c): electronic permittivity 2.63 (in the basal plane, infrared reflectance).", "Measured on CaCO3 (calcite): refractive index 1.658 (at 589 nm, one index of a birefringent crystal).", "Measured on CaCO3 (calcite, R-3c): refractive index 1.601 (single crystal, at 589 nm, mean of the principal indices).", "Measured on CaCO3 (R-3c): size of the birefringence 0.172 (chalk pigment).", "Measured on CaCO3 (calcite, R-3c): size of the birefringence 0.172 (at 589 nm).", "Measured on CaCO3 (calcite, R-3c): size of the birefringence 0.17 (single crystal, visible light)."], "structure": {"cell": {"a": 3.839, "b": 5.014, "c": 6.529, "alpha": 95.64, "beta": 106.41, "gamma": 90.35}, "sites": [["Ca", "2i", 0.1019, 0.3149, 0.2566], ["C", "2i", 0.4937, 0.1978, 0.7488], ["O", "2i", 0.2031, 0.7336, 0.1099], ["O", "2i", 0.3176, 0.3825, 0.6414], ["O", "2i", 0.3808, 0.9532, 0.7096]], "relaxed_in": "r²SCAN", "starting_structure": "a calculated one from the Materials Project"}, "ground_state": {"method": "r²SCAN", "program": "dft", "energy_above_hull_meV_per_atom": 7, "magnetic_order": "none"}, "notes_on_the_results": {"notes": ["Every transition is moved up by 1.34 eV, which makes the least direct gap 7.04 eV, as in HSE06. The band gap in HSE06 is 6.82 eV, and without phonons nothing is absorbed between the two.", "The transition across r²SCAN's least direct gap, at a point near k = (0.19, 0.06, −0.39), is forbidden or nearly so: its Kane energy 2|p|²/m is under 0.01 eV. The first transition at that point whose mean Kane energy is 1 eV or more lies 1.32 eV higher.", "Some polarisation reaches 1 per μm at 7.14 eV, and at 7.77 eV all of them do, a spread of 0.63 eV.", "Up to 14 eV, the mean ε₂, smoothed, has peaks of 4.9 at 9.1 eV and 2.1 at 12.3 eV.", "The remaining notes are on the crystal's structure and ground state.", "The crystal lies 7 meV per atom above another structure of this formula, a measured one (COD 9000965) in space group R-3c."]}, "run_times": {"this_property": ["HSE06 single point with band energies (10 atoms, 48 k-points, bands at 3 k-points): 27 s on 16 vCPUs (AMD EPYC).", "r²SCAN single point with independent-particle optics, 2 runs (10 atoms, 144 k-points): 16 s (1 k-point for the optics, 30 empty bands) and 5.0 min (40 empty bands) on 4 vCPUs (Intel Xeon).", "Together these used 28 vCPU-minutes."]}}